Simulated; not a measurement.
{"formula": "Ba2SrIn", "space_group": "I-4", "property": "Bader charges", "method": {"name": "r²SCAN, with Bader's analysis of the density", "program": "our DFT code", "known_error": "In our tests on over 100 crystals, our DFT code's and VASP's mean charges of an element differed by 0.01 e in the median, and by about 0.3 e at most, in perchlorates, where our DFT code's match a calculation with all the electrons."}, "notes": ["Sites are numbered by element in the order of the structure's list, and are given only where an element's atoms differ by 0.05 e or more.", "A Bader charge is not an oxidation state: in a salt it's usually smaller, and in an alloy it also counts how the atoms share the space.", "Our own script averages the atoms' charges, and gives any maximum of the density on a bond between two like atoms of a non-metal or metalloid to those atoms.", "Electrons between the atoms, as in an electride, count as an atom's unless the density has a maximum there."], "caution": "The crystal's structure or ground state is in some doubt; see the notes after the results.", "structure": {"cell": {"a": 14.38, "c": 7.538}, "sites": [["Ba", "8g", 0.0326, 0.1356, 0.2255], ["Ba", "8g", 0.0832, 0.6223, 0.9969], ["Sr", "8g", 0.1637, 0.7255, 0.5266], ["In", "8g", 0.0588, 0.2071, 0.7294]], "relaxed_in": "r²SCAN", "starting_structure": "a calculated one from the Alexandria database"}, "values": {"mean_charges_e": {"Ba": 0.8, "Sr": 0.84, "In": -2.44}, "charges_of_unlike_sites_e": {"Ba1": 0.91, "Ba2": 0.69}, "mean_basin_volumes_Å3": {"Ba": 43.2, "Sr": 36.5, "In": 71.9}}, "ground_state": {"method": "r²SCAN", "program": "our DFT code", "energy_above_hull_meV_per_atom": 54, "magnetic_order": "ferromagnetic", "kind_of_order_is_decided_in_this_method": false}, "notes_on_the_results": {"notes": ["The remaining notes are on the crystal's structure and ground state.", "The magnetic order is undecided, since a rougher run with opposed spins, which are slight within the atomic spheres, ended near or below parallel spins and wasn't followed up. DFT often gives a metal weak moments that the real one lacks, so this one's may not be real."]}, "run_times": {"this_property": ["Our DFT code, r²SCAN single point with Bader charges, with its SCF unconverged (16 atoms, 160 k-points, spin-polarised): 13 min on 16 vCPUs (Intel Xeon).", "Our DFT code, r²SCAN single point with Bader charges (16 atoms, 160 k-points, spin-polarised): 13 min on 16 vCPUs (Intel Xeon).", "Together these used 6.8 vCPU-hours."]}}